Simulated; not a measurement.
{"formula": "Ni7Pd", "space_group": "Fm-3m", "property": "magnetic ground state among collinear orders", "method": {"name": "r²SCAN", "program": "dft", "known_error": "On metals of V to Ni other than oxides and halides in our tests, it told rightly whether a magnet has a net moment or is an antiferromagnet in 82 of 96, made strong magnets' net moments 14% too large on average, and gave moments to 13 of 22 that have no magnetic order. Its competing phases and elements may have used one too. Put on one zero, their energies agreed within 0.13 meV per atom in nine of ten, but about one magnetic run in fifty ended in another state."}, "notes": ["The moments are spins alone, and a site's is that within a sphere whose radius is about 0.4 of its atom's shortest bond.", "A label such as Ni1 counts that element's sites, in the structure's order.", "Moments that are too large can reverse the polarisation's sign, as they do in iron.", "In our tests r²SCAN made most magnetic metals' net moments too large, a few by over half. A weak moment can be several times too large, and even a large one may not be real."], "caution": "Some of these results are doubtful; see the notes after them.", "structure": {"cell": {"a": 7.1}, "sites": [["Ni", "4a", 0, 0, 0], ["Ni", "24d", 0, 0.25, 0.25], ["Pd", "4b", 0.5, 0.5, 0.5]], "relaxed_in": "r²SCAN", "starting_structure": "a calculated one from the Alexandria database"}, "values": {"magnetic_order": "ferromagnetic", "kind_of_order_is_decided_in_this_method": true, "net_moment_μB_per_formula_unit": 5.64, "magnetisation_T": 0.73, "site_moments_μB": {"Ni1": 0.88, "Ni2": 0.83, "Pd": 0.3}, "spin_polarisation_at_fermi_level_percent": -77, "list_of_orders": [{"order": "parallel spins", "energy_meV_per_magnetic_atom": 0}, {"order": "spins opposed in 1/4 of the Ni1–Ni2 pairs at 2.51 Å and 1/4 of the Ni2–Ni2 pairs at 2.51 Å", "energy_meV_per_magnetic_atom": 67}, {"order": "spins opposed in 1/3 of the Ni1–Ni2 pairs at 2.51 Å and 1/3 of the Ni2–Ni2 pairs at 2.51 Å", "energy_meV_per_magnetic_atom": 92}]}, "ground_state": {"method": "r²SCAN", "program": "dft", "energy_above_hull_meV_per_atom": 41}, "notes_on_the_results": {"notes": ["By their coarse meshes of k-points, the list's energies can be several meV off.", "The polarisation is averaged over about 0.1 eV, and is negative since it favours the minority spin.", "This is the lowest state found from 11 collinear starts. The list's distances and energies, per Ni, are from rougher runs with fewer k-points, on the structure relaxed from parallel spins. With the two compared states relaxed and with the full k-points, the best other state lies 66 meV per Ni higher. The list leaves out further states, from +98 up."]}}